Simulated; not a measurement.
{"formula": "CaMnBr4", "space_group": "C2/m", "property": "Bader charges", "method": {"name": "r²SCAN+U+rVV10 (U = 1.7 eV on Mn), with Bader's analysis of the density", "program": "our DFT code", "known_error": "In our tests on over 100 crystals, our DFT code's and VASP's mean charges of an element differed by 0.01 e in the median, and by about 0.3 e at most, in perchlorates, where our DFT code's match a calculation with all the electrons."}, "notes": ["A Bader charge is not an oxidation state: in a salt it's usually smaller, and in an alloy it also counts how the atoms share the space.", "Our own script averages the atoms' charges, and gives any maximum of the density on a bond between two like atoms of a non-metal or metalloid to those atoms.", "The remaining notes are on the crystal's structure and ground state.", "In our tests on five chlorides and bromides, the gap in r²SCAN with a U was up to 1.5 eV too narrow.", "r²SCAN+U+rVV10 can choose the wrong magnetic order, or give one to a crystal that really has none."], "structure": {"cell": {"a": 14.383, "b": 4.029, "c": 7.002, "beta": 119.35}, "sites": [["Ca", "2a", 0, 0, 0], ["Mn", "2d", 0, 0.5, 0.5], ["Br", "4i", 0.1219, 0, 0.4722], ["Br", "4i", 0.3758, 0, 0.0606]], "relaxed_in": "r²SCAN+U+rVV10 (U = 1.7 eV on Mn)", "starting_structure": "a calculated one from the Alexandria database"}, "values": {"mean_charges_e": {"Ca": 1.55, "Mn": 1.36, "Br": -0.73}, "mean_basin_volumes_Å3": {"Ca": 13.4, "Mn": 12.6, "Br": 37.5}}, "ground_state": {"method": "r²SCAN+U+rVV10", "program": "our DFT code", "energy_above_hull_meV_per_atom": 15, "magnetic_order": "antiferromagnetic"}, "run_times": {"this_property": ["Our DFT code, r²SCAN+U+rVV10 single point with Bader charges (12 atoms, 135 k-points, spin-polarised): 28 s on 16 vCPUs (Intel Xeon)."]}}